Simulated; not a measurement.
{"formula": "HfAl2", "space_group": "P6_3/mmc", "property": "Seebeck coefficient against doping and temperature", "of": {"carriers": "electrons"}, "method": {"name": "Boltzmann equation at a constant relaxation time, on r²SCAN's bands with spin–orbit coupling", "program": "The DFT code and BoltzTraP2 26.3.1", "known_error": "In our tests on six undoped semimetals at 300 K, it had the wrong sign in four, and missed the measured coefficients by 9 to 177 μV/K. In later tests with the DFT code on ScAs and WSi₂, whose bands overlap by over 1 eV, it had the right signs, and missed their small coefficients by up to 7 μV/K. Our only test on a doped crystal whose bands overlap by over 0.1 eV in r²SCAN was Cu₃SbSe₄, which is really a semiconductor, and there it missed measured coefficients by up to 340 μV/K. Our checks add no k-points between the lines that a note describes, so a value can occasionally be off by several times what they show, above all where many bands cross near an edge, as in a supercell."}, "notes": ["Each mass is that of one parabolic band with as many electrons and the same conductivity or Seebeck coefficient. Those are of the electrons alone, and count the undoped crystal's own among them.", "The values without an axis are for grains of all orientations side by side.", "While one sign of carrier conducts, the coefficient depends on how the relaxation time changes with energy, and not on its length. The second set of values has scattering in proportion to the density of states, which in doped crystals missed measurements by more, nearly always falling short, and sometimes had the wrong sign. Among undoped semimetals it had the measured sign in CoSi, NbP, NbAs, TaAs and ScAs, but on r²SCAN's bands not in Fe₂VAl.", "Doping only moves the Fermi level in the static crystal's bands, which is crude at 10²¹ per cm³. Phonon drag and polarons are left out, and whether the crystal can be so doped or so heated isn't calculated."], "caution": "Some of these results are doubtful; see the notes after them.", "values": {"net_doping_per_cm3": [1e+18, 1e+19, 1e+20, 1e+21], "seebeck_coefficient_microvolt_per_K": {"300 K": [-12, -13, -17, -31], "600 K": [-5, -6, -9, -36], "900 K": [-8, -9, -11, -34]}, "seebeck_coefficient_with_scattering_by_density_of_states_microvolt_per_K": {"300 K": [-26, -27, -33, -52], "600 K": [-38, -38, -41, -50], "900 K": [-38, -39, -40, -44]}, "seebeck_coefficient_by_axis_microvolt_per_K": {"a": {"300 K": [-11, -12, -17, -32], "600 K": [0, 0, -4, -34], "900 K": [-2, -2, -5, -30]}, "c": {"300 K": [-14, -14, -17, -29], "600 K": [-15, -15, -18, -39], "900 K": [-19, -19, -21, -40]}}, "conductivity_over_relaxation_time_1e18_per_ohm_m_s": {"300 K": [74, 74, 75, 96], "600 K": [93, 93, 93, 110], "900 K": [110, 110, 110, 120]}, "conductivity_over_relaxation_time_by_axis_1e18_per_ohm_m_s": {"a": {"300 K": [67, 67, 68, 89], "600 K": [88, 88, 88, 98], "900 K": [100, 100, 110, 110]}, "c": {"300 K": [87, 87, 89, 110], "600 K": [100, 100, 100, 120], "900 K": [120, 120, 120, 130]}}, "undoped_seebeck_coefficient_microvolt_per_K": {"300 K": -12, "600 K": -5, "900 K": -8}, "undoped_seebeck_coefficient_with_scattering_by_density_of_states_microvolt_per_K": {"300 K": -26, "600 K": -38, "900 K": -38}, "undoped_seebeck_coefficient_by_axis_microvolt_per_K": {"a": {"300 K": -11, "600 K": 0, "900 K": -2}, "c": {"300 K": -14, "600 K": -15, "900 K": -19}}, "undoped_conductivity_over_relaxation_time_1e18_per_ohm_m_s": {"300 K": 74, "600 K": 93, "900 K": 110}, "undoped_conductivity_over_relaxation_time_by_axis_1e18_per_ohm_m_s": {"a": {"300 K": 67, "600 K": 88, "900 K": 100}, "c": {"300 K": 87, "600 K": 100, "900 K": 120}}, "undoped_carriers_of_each_sign_per_cm3": {"300 K": 5e+20, "600 K": 7.2e+20, "900 K": 9.8e+20}, "fermi_level_above_the_conduction_band_bottom_eV": {"300 K": [0.25, 0.25, 0.25, 0.31], "600 K": [0.25, 0.25, 0.26, 0.32], "900 K": [0.26, 0.26, 0.26, 0.32]}, "conductivity_mass_in_electron_masses": {"300 K": [0.48, 0.48, 0.48, 0.49], "600 K": [0.48, 0.48, 0.48, 0.49], "900 K": [0.51, 0.51, 0.51, 0.52]}, "seebeck_mass_in_electron_masses": {"300 K": [3.2, 3.2, 3.2, 2.6], "600 K": [2.5, 2.5, 2.4, 2.2], "900 K": [2.1, 2.1, 2.1, 2.0]}, "highest_power_factor_over_relaxation_time_1e10_W_per_m_K2_s": {"300 K": 9.1, "600 K": 13, "900 K": 14}, "doping_at_that_power_factor_per_cm3": {"300 K": 1e+21, "600 K": 1e+21, "900 K": 1e+21}, "seebeck_coefficient_at_that_power_factor_microvolt_per_K": {"300 K": -31, "600 K": -36, "900 K": -34}, "overlap_of_these_bands_eV": 0.47}, "structure": {"cell": {"a": 5.232, "c": 8.645}, "sites": [["Hf", "4f", "1/3", "2/3", 0.0643], ["Al", "2a", 0, 0, 0], ["Al", "6h", 0.8292, 0.6584, 0.25]], "relaxed_in": "r²SCAN", "starting_structure": "a calculated one from the Materials Project"}, "ground_state": {"method": "r²SCAN", "program": "dft", "energy_above_hull_meV_per_atom": 0, "magnetic_order": "none"}, "notes_on_the_results": {"notes": ["The undoped crystal's own electrons and holes change the coefficient by 10 μV/K or more up to 10²¹ per cm³ at 300 K, up to 10²¹ at 600 K and up to 10²¹ at 900 K, and the second set's often at heavier doping and lower temperature too. Those values hang on the overlap, and on giving electrons and holes the same relaxation time. HSE06 gives these bands no gap.", "The bands have an overlap of 0.47 eV, against an overlap of 0.48 eV without spin–orbit coupling. A narrow gap or an overlap can change much with the method, and these results with it.", "Within 0.3 eV of their bottom, the conduction bands have minima at Γ (one valley), at a point near k = (0.26, 0.25, 0) (6 valleys, 0.21 eV higher), at M (3 valleys, 0.22 eV higher) and at a point near k = (0.38, 0.13, 0.21) (24 valleys, 0.23 eV higher). Here k is in the reciprocal axes of the conventional cell. Valleys with a barrier of under 15 meV between them count as one. Where two bands cross, the interpolation can make the crossing look like a valley.", "The sums count the calculated bands' states within 1.2 eV of the band edges, with BoltzTraP2's limit on the Fermi function's argument (fd._FD_XMAX) set to 60. For the second set, our script finds the mean squared velocity at each energy in bins of 0.005 meV, on up to eight randomly shifted k-meshes.", "BoltzTraP2 interpolated the bands from 2,221 k-points that symmetry leaves distinct, and misses further points near the edges by about 4 meV. The crystal's lattice planes lie up to 8.6 Å apart, so each k-point near a band edge was put on a line of 20 across the zone, at right angles to those planes. As a check, the sums were repeated with lines of half as many, and with a Fourier series that is smoother from one line to the next, and on a coarser mesh of the interpolated bands, each time with other random shifts. That changes the given tables of Seebeck coefficients and conductivities by 3% or less, with a coefficient's size taken as at least 86 μV/K and at most 500.", "If the real crystal has a gap, even HSE06 may leave it too narrow or closed, since the structure was relaxed without one, which can move the bonds that set it.", "The undoped values hang on the overlap, and the coefficient above all on the assumption that electrons and holes have the same relaxation time.", "The highest power factor is sought among the dopings of 10¹⁷ to 10²¹ per cm³ that give the coefficient the carriers' own sign, and leave the Fermi level within 0.5 eV of the overlap. At 300, 600 and 900 K it is still rising at one of those limits. At 300, 600 and 900 K its coefficient is under 100 μV/K in size, so the carriers' own conduction of heat would leave a poor thermoelectric.", "The remaining notes are on the crystal's structure and ground state.", "Learned potentials relaxed some other structures of this formula and put them higher, and DFT didn't calculate them, so one may still be lower."]}, "run_times": {"this_property": ["r²SCAN+SOC single point with band energies, 11 runs (12 atoms, 320 k-points): from 20 s (bands at 24 k-points) to 2.4 min (bands at 229 k-points) on 16 vCPUs, summing to 16 min.", "BoltzTraP2, band interpolation and Boltzmann transport, 4 runs (12 atoms, 13 bands): from 74 s to 2.9 min (both of those: 2,221 irreducible k-points) on 4 vCPUs (AMD EPYC), summing to 8.6 min.", "BoltzTraP2, band interpolation and search for valleys (12 atoms, 13 bands, 628 irreducible k-points): 23 s on 4 vCPUs (Intel Xeon).", "Together these used 4.8 vCPU-hours."]}}